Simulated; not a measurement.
{"title": "On amorphous HfO₂ with 6.7 F per nm², Si(CH₃)₃(NMe₂) hands one NMe₂ to one Hf atom, and leaves with one of the surface's halogen atoms", "sort": "barrier of a ligand exchange", "process": "A model of a step in thermal atomic layer etching. Materials and reagents are varied systematically, so this pair needn't be a known or workable etch.", "equation": "F* + Si(CH₃)₃(NMe₂) → NMe₂* + SiF(CH₃)₃", "notation": "A star marks what is bound to the surface. Each gas is the one written molecule, though some would condense or form dimers, as those of Al and Ga do strongly. NMe₂ is dimethylamide.", "surface": "amorphous HfO₂ with 6.7 F per nm². The reacting atom is one of the top Hf atoms, chosen for its bonds to F. It starts with 5 F and 1 O as neighbours, of which 1 F is terminal. Only paths that hand the ligand to that atom were searched. A deeper search found a form 0.21 eV lower in r²SCAN+rVV10, from which no path was sought.", "series": [{"series": "On fluorides and fluorinated surfaces, Si(CH₃)₃(NMe₂) hands one NMe₂ to a metal atom, and leaves with one of the surface's halogen atoms", "what_changes": "the surface", "here": "amorphous HfO₂ with 6.7 F per nm²"}, {"series": "On surfaces of HfO₂ that end in a halide, Si(CH₃)₃(NMe₂) hands one NMe₂ to a metal atom, and leaves with one of the surface's halogen atoms", "what_changes": "the face or the site", "here": "amorphous HfO₂ with 6.7 F per nm²"}, {"series": "On amorphous HfO₂ with 6.7 F per nm², Si(CH₃)₃L hands one L to one Hf atom, and leaves with one of the surface's halogen atoms", "what_changes": "the ligand L", "here": "NMe₂"}], "method": {"slab": "The slab was cut from a glass that the learned potential PET-MAD-S 1.6 quenched from the melt, and that r²SCAN+rVV10 relaxed to zero stress. Its lower part is held, and carries three split water molecules. That potential placed the water, and annealed the slab, and r²SCAN+rVV10 then chose among several forms. The top's F atoms took the places of the hydroxyls from four split water molecules. For this record DFT relaxed all but the 49 held atoms of the slab's 97 (Hf₂₈H₆O₅₅F₈), in a periodic cell of 11.05 by 10.82 Å at 92° (1.19 nm²) that is 30 Å high.", "dft": "Plane-wave PAW DFT, with a cutoff of 570 eV (around which the plane waves fade out), the Γ point alone, Gaussian smearing of 0.02 eV and a dipole correction. Each gas is one molecule in a box, at the same cutoff. Structures were converged on r²SCAN+rVV10's own forces, to 0.03 eV/Å unless a doubt says otherwise, by our optimiser, in which a learned potential only chooses the next point. Each energy is then a single point with a search for lower electronic states, magnetic ones included. The values in HSE06-D3(BJ), rev-vdW-DF2, RPBE and ωB97M-V are such single points on r²SCAN+rVV10's structures, and not those methods' own minima or saddles. RPBE has no dispersion term, so can put a state that dispersion binds, as it does a large adsorbed molecule, far too high.", "search": "Paths were searched with the potential PET-MAD (PET-MAD-S 1.6, learned from r²SCAN without spin), with D3(BJ) added. From 11 choices of reacting atoms it relaxed 224 poses with the bonds half made, tried to climb from 32 of them to saddles, and drove the bonds from 20 other starts, and found 41 paths, repeats included. The choices were of these sorts: Si goes to a terminal F of the same Hf atom; Si goes to a bridging F of the same Hf atom; Si goes to a bridging F that isn't bonded to that Hf atom. 3 of the lowest paths were then tried in DFT. The record gives one that runs downhill from the gas if there is one, and otherwise the lowest, preferring those without side reactions. Each saddle has a negative curvature in DFT, and was followed down on both sides. A lower path, or another reaction altogether, may exist. Any barrier between the gas and the path's start wasn't searched for in DFT. Where a path's products lie above its saddle, it was ranked mostly by their energy in the potential. The potential also searched for deeper bound states, from about 30 starts in which the ligand had already passed. By the potential, none was deep enough for its rise to the products to exceed the path's largest. DFT relaxed the adsorbed complex from a given start, which came from a separate calculation of this gas's adsorption anywhere on this face.", "zero_point_terms": "They are harmonic, from the vibrations of 14 atoms at and around the reacting bonds, with all the others held. None is given for a value whose free molecule isn't wholly among those atoms.", "warnings": "The optimiser's points go through the program's interface for dynamics, which can warn of a trajectory's energy whenever the search jumps to an unrelated structure. A real change of electronic state at a given structure shows against its single point, and is then listed as a doubt."}, "known_errors": ["This sort missed our check against the temperatures at which chlorosilanes begin to exchange Cl for F on fluoride powders, which tests only an order. Over 14 cases, the path's highest point over the free reagent in r²SCAN+rVV10 put 16 of 22 like pairs (73%) in the measured order, where the mark was 75% and chance gives 50%. No other reagent or sort of surface was tested. Si(CH₃)₄, which doesn't react, lay above SiCl₄ on 5 of the 5 fluorides that have both values, where the mark was 5 of 6. No single step's measured barrier was found.", "A search with twice the effort and another seed led DFT to a highest saddle or a product over 0.1 eV lower in 8 of 28 repeated cases (by up to 1.19 eV), and to another sort of outcome in 3. On bare oxides alone, it found a lower one in 4 of 7. A finer k-mesh changed 14 cases' energies by 0.003 eV on average (0.4% of their mean size), and by at most 0.01.", "Molecules and crystals passed our check of the changes between like cases, against measured or tabulated enthalpies, which include the vibrations that these energies lack. r²SCAN+rVV10's mean errors, with their shares of the enthalpies' mean size, were 0.17 eV (5%) for 19 sublimations of halides, 0.10 eV (9%) for 13 gaseous dimers and adducts, 0.31 eV (33%) for 9 gas reactions that each exchange two to four F for Cl (half of it from InF₃ alone) and 0.33 eV (35%) for 4 reactions that form gaseous acetylacetonates. In the first two groups its values mostly lie above the enthalpies. On r²SCAN+rVV10's structures the four shares were 4, 8, 50 and 52% in HSE06-D3(BJ); 11, 10, 39 and 46% in rev-vdW-DF2; 43, 42, 41 and 53% in RPBE; 4, 5, 35 and 24% in ωB97M-V.", "Energies are electronic ones, extrapolated to no smearing, with no zero-point, thermal or entropy terms and no spin–orbit coupling. They hold for this slab and coverage, and the slab's size wasn't varied for this case."], "doubts": ["This is one patch of 1.2 nm² of one glass, whose sites differ from each other and from other patches'.", "Some of these results are doubtful; see the notes after them."], "reacting_bonds": {"site_and_mechanism": "Si goes to a terminal F of the same Hf atom", "bonds_to_form": ["N111–Hf55", "Si98–F97"], "bonds_to_break": ["Si98–N111"], "bonds_free_to_break_or_stay": ["F97–Hf55"]}, "outcome": "One saddle was found on the path.", "values": [{"quantity": "barrier", "definition": "The energy of the saddle less that of the adsorbed complex. The path itself starts 0.48 eV above the latter, and no barrier between those two was calculated.", "eV": {"r²SCAN+rVV10": 1.61, "HSE06-D3(BJ)": 1.78, "rev-vdW-DF2": 1.53, "RPBE": 1.05, "ωB97M-V": 1.69}, "agreement": "The slab's 4 methods with dispersion span 0.25 eV, or 16% of r²SCAN+rVV10's value.", "zero_point_term_to_add_eV": {"r²SCAN+rVV10": -0.01}}, {"quantity": "saddle's energy from the gas", "definition": "The energy of the saddle less that of the reactants apart. It's negative where the saddle lies below the gas's level.", "eV": {"r²SCAN+rVV10": 0.05, "HSE06-D3(BJ)": 0.12, "rev-vdW-DF2": 0.25, "RPBE": 1.35, "ωB97M-V": 0.02}, "agreement": "The slab's 4 methods with dispersion agree on the sign, and span 0.23 eV. RPBE, without dispersion, has the same sign as r²SCAN+rVV10."}, {"quantity": "reverse barrier", "definition": "The energy of the saddle less that of the path's end.", "eV": {"r²SCAN+rVV10": 0.54, "HSE06-D3(BJ)": 0.62, "rev-vdW-DF2": 0.54, "RPBE": 0.67, "ωB97M-V": 0.53}, "agreement": "The slab's 4 methods with dispersion span 0.09 eV, or 17% of r²SCAN+rVV10's value.", "zero_point_term_to_add_eV": {"r²SCAN+rVV10": -0.02}}, {"quantity": "largest rise", "definition": "Each method's own largest rise from one state to a later one, between the reactants and the products, among the states that it calculated. In r²SCAN+rVV10 it's from the adsorbed complex to the saddle.", "eV": {"r²SCAN+rVV10": 1.61, "HSE06-D3(BJ)": 1.78, "rev-vdW-DF2": 1.53, "RPBE": 1.35, "ωB97M-V": 1.69}, "agreement": "The slab's 4 methods with dispersion span 0.25 eV, or 16% of r²SCAN+rVV10's value.", "zero_point_term_to_add_eV": {"r²SCAN+rVV10": -0.01}}, {"quantity": "adsorption energy", "definition": "The energy of the adsorbed complex less that of the reactants apart. It's negative where the gas binds, before it reacts.", "eV": {"r²SCAN+rVV10": -1.56, "HSE06-D3(BJ)": -1.67, "rev-vdW-DF2": -1.28, "RPBE": 0.31, "ωB97M-V": -1.67}, "agreement": "The slab's 4 methods with dispersion agree on the sign, and span 0.39 eV, or 25% of r²SCAN+rVV10's value. RPBE, without dispersion, has the opposite sign to r²SCAN+rVV10."}, {"quantity": "reaction energy", "definition": "The energy of the products apart less that of the reactants apart. It's negative where the step releases energy. The surface after was relaxed from this path's end, and may not be in its lowest form.", "eV": {"r²SCAN+rVV10": -0.03, "HSE06-D3(BJ)": -0.03, "rev-vdW-DF2": 0.02, "RPBE": 0.12, "ωB97M-V": 0.0}, "agreement": "The slab's 4 methods with dispersion lie on both sides of zero, and span 0.05 eV."}, {"quantity": "reaction energy before anything leaves", "definition": "The energy of the path's end less that of the reactants apart.", "eV": {"r²SCAN+rVV10": -0.48, "HSE06-D3(BJ)": -0.5, "rev-vdW-DF2": -0.29, "RPBE": 0.68, "ωB97M-V": -0.51}, "agreement": "The slab's 4 methods with dispersion agree on the sign, and span 0.22 eV, or 46% of r²SCAN+rVV10's value. RPBE, without dispersion, has the opposite sign to r²SCAN+rVV10."}, {"quantity": "desorption energy of what leaves", "definition": "The energy of the products apart less that of the path's end. It includes the surface's relaxation afterwards, and no barrier to it was searched for.", "eV": {"r²SCAN+rVV10": 0.46, "HSE06-D3(BJ)": 0.48, "rev-vdW-DF2": 0.31, "RPBE": -0.56, "ωB97M-V": 0.51}, "agreement": "The slab's 4 methods with dispersion agree on the sign, and span 0.20 eV, or 43% of r²SCAN+rVV10's value. RPBE, without dispersion, has the opposite sign to r²SCAN+rVV10."}, {"quantity": "reaction energy once the surface has settled", "definition": "The same equation's energy, with the surface after in the lowest form that a separate search found for the ligand on that atom. It was relaxed by DFT, at a cutoff of 570 eV throughout, and no path to it was calculated. This record's doubts don't cover that form. It counts from the lower form of the starting surface, and not from the path's own. Any moves count from a rebuilt surface, 0.21 eV below the prepared one in r²SCAN+rVV10, in which the Hf atom has 5 F and 1 O as neighbours. An O and an F beside that atom have traded sites.", "eV": {"r²SCAN+rVV10": -0.46, "rev-vdW-DF2": -0.4, "RPBE": 0.0, "HSE06-D3(BJ)": -0.5, "ωB97M-V": -0.47}, "agreement": "The slab's 4 methods with dispersion agree on the sign, and span 0.10 eV, or 22% of r²SCAN+rVV10's value."}], "notes": ["No rate is given, since the barrier or the vibrations that were calculated don't support one."], "states": {"about": "All of these are r²SCAN+rVV10's, unless a key names another method. An atom's number is its place in the cell, and a bonded neighbour is any atom within about 1.3 times the sum of the covalent radii, which at a saddle can be a mere contact. Energies count from the surface before the step, with any arriving gas far away. An imaginary wavenumber is from DFT's curvature along a direction that the optimiser's model gave, so its size is a lower limit. A slab's gap and edges are those of the whole thin slab at its k-points, surface states and underside included, so they aren't the material's own. Where a molecule has no bound empty level, its LUMO is a state of its box. The dipole is the whole cell's, and is positive where its positive end is on top.", "in_order": [{"state": "the surface before the step", "is": "a minimum", "lengths_Å": {"F97–Hf55": 1.89}, "bonded_neighbours_Å": {"Hf55": "F97 1.89, F72 2.06, F96 2.09, F70 2.15, F94 2.16, O81 1.96", "F97": "Hf55 1.89"}, "bader_charges_e": {"Hf55": 2.81, "F97": -0.69}, "gap_eV": {"r²SCAN+rVV10": 4.34, "HSE06-D3(BJ)": 5.45}, "band_edges_from_the_vacuum_eV": {"r²SCAN+rVV10": {"highest_filled": -7.09, "lowest_empty": -2.74}, "HSE06-D3(BJ)": {"highest_filled": -7.78, "lowest_empty": -2.34}}, "dipole_e_Å": -0.4}, {"state": "the arriving gas", "is": "a molecule of SiC₅H₁₅N", "lengths_Å": {"Si98–N111": 1.74}, "bonded_neighbours_Å": {"Si98": "N111 1.74, C107 1.87, C103 1.87, C99 1.88", "N111": "C113 1.45, C112 1.45, Si98 1.74"}, "bader_charges_e": {"Si98": 3.02, "N111": -1.51}, "homo_lumo_gap_eV": {"r²SCAN+rVV10": 4.76, "HSE06-D3(BJ)": 5.12}}, {"state": "the adsorbed complex", "is": "a minimum off the path, the lowest that was found with the gas whole, which may lie at another site", "energy_eV": -1.56, "lengths_Å": {"Si98–N111": 1.82, "N111–Hf73": 2.53, "Si98–Hf73": 3.63}, "bonded_neighbours_Å": {"Hf73": "O59 2.01, O63 2.02, O76 2.11, O66 2.17, O67 2.59, F77 2.11, N111 2.53", "Si98": "N111 1.82, C107 1.86, C99 1.87, C103 1.87", "N111": "C113 1.48, C112 1.49, Si98 1.82, Hf73 2.53"}, "bader_charges_e": {"Hf73": 2.72, "Si98": 2.98, "N111": -1.47, "sum over the atoms from the gas": 0.07}, "gap_eV": {"r²SCAN+rVV10": 4.38, "HSE06-D3(BJ)": 5.49}, "dipole_e_Å": 0.18, "other_bonds_since_the_reactants": "Hf73–N111 formed"}, {"state": "the path's start", "is": "a minimum", "energy_eV": -1.08, "lengths_Å": {"N111–Hf55": 2.51, "Si98–F97": 2.93, "Si98–N111": 1.84, "F97–Hf55": 1.92}}, {"state": "the saddle", "is": "a saddle", "energy_eV": 0.05, "lengths_Å": {"N111–Hf55": 2.16, "Si98–F97": 1.77, "Si98–N111": 2.51, "F97–Hf55": 2.13}, "angles_deg": {"Si98–N111–Hf55": 92, "F97–Hf55–N111": 71, "N111–Si98–F97": 68, "Hf55–F97–Si98": 120}, "imaginary_wavenumber_per_cm": 122, "bonded_neighbours_Å": {"Hf55": "O81 2.01, F72 2.07, F96 2.10, F97 2.13, F70 2.13, F94 2.23, N111 2.16", "F97": "Si98 1.77, Hf55 2.13", "Si98": "F97 1.77, C99 1.86, C107 1.87, C103 1.88", "N111": "C113 1.46, C112 1.46, Hf55 2.16"}, "bader_charges_e": {"Hf55": 2.79, "F97": -0.85, "Si98": 2.97, "N111": -1.24}, "gap_eV": {"r²SCAN+rVV10": 3.41, "HSE06-D3(BJ)": 4.43}, "dipole_e_Å": 0.15}, {"state": "the path's end", "is": "a minimum", "energy_eV": -0.48, "lengths_Å": {"N111–Hf55": 2.05, "Si98–F97": 1.65, "Si98–N111": 3.82, "F97–Hf55": 2.3}, "bonded_neighbours_Å": {"Hf55": "N111 2.05, O81 2.05, F72 2.09, F96 2.12, F70 2.14, F94 2.20, F97 2.30", "F97": "Si98 1.65, Hf55 2.30", "Si98": "F97 1.65, C107 1.85, C99 1.85, C103 1.85", "N111": "C113 1.44, C112 1.45, Hf55 2.05"}, "bader_charges_e": {"Hf55": 2.75, "F97": -0.88, "Si98": 3.05, "N111": -1.24}, "gap_eV": {"r²SCAN+rVV10": 3.29, "HSE06-D3(BJ)": 4.29}, "dipole_e_Å": 0.45}, {"state": "the surface after the step", "is": "a minimum", "lengths_Å": {"N111–Hf55": 2.01}, "bonded_neighbours_Å": {"Hf55": "O81 1.98, N111 2.01, F72 2.07, F96 2.13, F70 2.15, F94 2.19", "N111": "C113 1.45, C112 1.46, Hf55 2.01"}, "bader_charges_e": {"Hf55": 2.7, "N111": -1.25}, "gap_eV": {"r²SCAN+rVV10": 3.36, "HSE06-D3(BJ)": 4.38}, "band_edges_from_the_vacuum_eV": {"r²SCAN+rVV10": {"highest_filled": -5.42, "lowest_empty": -2.07}, "HSE06-D3(BJ)": {"highest_filled": -6.04, "lowest_empty": -1.67}}, "dipole_e_Å": 0.05}, {"state": "the leaving gas", "is": "a molecule of SiC₃H₉F", "lengths_Å": {"Si98–F97": 1.61}, "bonded_neighbours_Å": {"F97": "Si98 1.61", "Si98": "F97 1.61, C99 1.86, C107 1.86, C103 1.86"}, "bader_charges_e": {"F97": -0.88, "Si98": 3.06}, "homo_lumo_gap_eV": {"r²SCAN+rVV10": 7.3, "HSE06-D3(BJ)": 7.62}}]}, "structures": {"about": "Positions in Å of the reacting groups and the atoms that hold them, with the vacuum along +z. The minima and saddles are r²SCAN+rVV10's. The slab is periodic in its plane, so two bonded atoms may be printed a cell apart.", "the path's start": "Hf55 4.58 5.51 16.97; F70 6.74 5.45 16.86; F72 5.20 3.50 16.89; O81 3.35 5.21 15.45; F94 3.15 7.14 17.05; F96 5.46 7.07 15.75; F97 3.54 4.86 18.44; Si98 4.06 7.12 20.23; C99 4.19 5.58 21.28; H100 3.38 5.61 22.02; H101 4.08 4.67 20.70; H102 5.13 5.54 21.84; C103 2.31 7.44 19.70; H104 1.86 6.58 19.21; H105 1.74 7.65 20.61; H106 2.22 8.31 19.05; C107 4.57 8.58 21.30; H108 5.63 8.58 21.58; H109 4.34 9.53 20.83; H110 3.99 8.53 22.22; N111 5.27 7.01 18.85; C112 6.53 6.48 19.44; C113 5.55 8.38 18.35; H114 6.43 5.41 19.63; H115 6.79 6.98 20.37; H116 7.35 6.62 18.74; H117 4.65 8.83 17.94; H118 5.96 9.02 19.13; H119 6.29 8.34 17.54", "the saddle": "Hf55 4.65 5.47 16.90; F70 6.77 5.35 16.77; F72 5.15 3.46 17.01; O81 3.34 5.23 15.40; F94 3.11 7.07 17.08; F96 5.49 7.07 15.83; F97 3.22 4.81 18.33; Si98 2.78 5.86 19.70; C99 3.41 4.92 21.18; H100 2.60 4.87 21.90; H101 3.68 3.89 20.92; H102 4.26 5.39 21.66; C103 0.98 5.38 19.44; H104 0.84 4.31 19.33; H105 0.37 5.73 20.28; H106 0.57 5.85 18.54; C107 2.66 7.69 20.02; H108 3.54 8.09 20.52; H109 2.48 8.27 19.12; H110 1.79 7.83 20.68; N111 5.06 6.42 18.80; C112 6.04 5.62 19.55; C113 5.49 7.81 18.79; H114 5.78 4.56 19.52; H115 6.07 5.93 20.60; H116 7.05 5.73 19.14; H117 4.79 8.43 18.24; H118 5.60 8.21 19.80; H119 6.48 7.91 18.31", "the path's end": "Hf55 4.63 5.51 16.96; F70 6.75 5.31 16.73; F72 5.07 3.48 17.09; O81 3.33 5.24 15.41; F94 3.11 7.09 17.09; F96 5.49 7.08 15.83; F97 2.82 4.69 18.12; Si98 1.65 4.73 19.28; C99 2.58 4.48 20.86; H100 1.90 4.40 21.71; H101 3.18 3.57 20.82; H102 3.25 5.32 21.05; C103 0.51 3.31 18.89; H104 1.06 2.38 18.77; H105 -0.22 3.18 19.70; H106 -0.04 3.51 17.97; C107 0.81 6.37 19.17; H108 1.53 7.19 19.22; H109 0.25 6.47 18.23; H110 0.10 6.49 19.99; N111 5.07 6.34 18.78; C112 6.06 5.61 19.56; C113 4.68 7.55 19.46; H114 6.34 4.67 19.08; H115 5.68 5.37 20.57; H116 6.98 6.19 19.69; H117 3.99 8.13 18.85; H118 4.19 7.34 20.43; H119 5.55 8.18 19.68"}, "notes_on_the_results": {"doubts": ["The path's start lies 0.48 eV above the adsorbed complex. No path up to it was converged, so a higher saddle may lie there.", "In the adsorbed complex, from which the barrier counts, the gas is bonded to Hf73 and not to the reacting site. It binds there by 1.56 eV in r²SCAN+rVV10, so much of that value may be its release, and not the reaction's own barrier.", "This path leaves the surface 0.64 eV above its lowest form, so its reaction energy, and any rise to its products, overstate what the exchange has to cost from this start."]}, "run_times": ["search for a molecule's low forms with the learned potential OrbMol-v2, 2 runs (14 to 22 atoms): 22 to 108 s each on 8 vCPUs (AMD EPYC).", "search for the step's paths with the learned potential PET-MAD and D3(BJ) (119 atoms): 4,430 s on 16 vCPUs (AMD EPYC).", "r²SCAN+rVV10 relaxation, with the learned potential PET-MAD choosing the steps, 15 runs (97 to 119 atoms): 52 to 167 s each on 16 vCPUs (AMD EPYC, AMD EPYC 9755, Intel Xeon, Intel Xeon 6975P-C).", "r²SCAN+rVV10 single point, with a search for lower electronic states, 18 runs (97 to 119 atoms): 106 to 370 s each on 16 vCPUs (AMD EPYC, AMD EPYC 9755, Intel Xeon).", "r²SCAN+rVV10 relaxation of a molecule in the DFT code, with the learned potential PET-MAD choosing the steps, 3 runs (14 to 22 atoms): 24 to 84 s each on 8 vCPUs (AMD EPYC, Intel Xeon).", "r²SCAN+rVV10 single point of a molecule in the DFT code, with a search for lower electronic states, 5 runs (14 to 22 atoms): 28 to 99 s each on 8 vCPUs (AMD EPYC, Intel Xeon).", "r²SCAN+rVV10 search for saddles and their ends in the DFT code, with the learned potential PET-MAD choosing the steps (119 atoms): 925 s on 16 vCPUs (AMD EPYC).", "rev-vdW-DF2 single point of a molecule in the DFT code, with a search for lower electronic states, 4 runs (14 to 22 atoms): 22 to 68 s each on 8 vCPUs (AMD EPYC).", "RPBE single point of a molecule in the DFT code, with a search for lower electronic states, 4 runs (14 to 22 atoms): 13 to 38 s each on 8 vCPUs (AMD EPYC).", "HSE06-D3(BJ) single point of a molecule in the DFT code, with a search for lower electronic states, 2 runs (22 atoms): 17 to 21 s each on one H200.", "ωB97M-V single point of a molecule in the DFT code, with a search for lower electronic states, 3 runs (14 to 22 atoms): 18 to 19 s each on one H200.", "HSE06-D3(BJ) single point of a molecule in the DFT code, with a search for lower electronic states, 2 runs (14 atoms): 27 to 38 s each on 8 vCPUs (AMD EPYC).", "ωB97M-V single point of a molecule in the DFT code, with a search for lower electronic states (14 atoms): 65 s on 8 vCPUs (AMD EPYC).", "rev-vdW-DF2 single point, with a search for lower electronic states, 4 runs (97 to 119 atoms): 85 to 140 s each on 16 vCPUs (AMD EPYC, AMD EPYC 9755).", "RPBE single point, with a search for lower electronic states, 4 runs (97 to 119 atoms): 62 to 128 s each on 16 vCPUs (AMD EPYC, AMD EPYC 9755).", "HSE06-D3(BJ) single point, with a search for lower electronic states, 4 runs (97 to 119 atoms): 20 to 31 s each on one H100.", "ωB97M-V single point, with a search for lower electronic states, 4 runs (97 to 119 atoms): 49 to 58 s each on one H100.", "rev-vdW-DF2 single points on 4 structures in the DFT code, with a search for lower electronic states (119 atoms): 350 s on 16 vCPUs (AMD EPYC).", "RPBE single points on 4 structures in the DFT code, with a search for lower electronic states (119 atoms): 183 s on 16 vCPUs (AMD EPYC).", "HSE06-D3(BJ) single points on 4 structures in the DFT code, with a search for lower electronic states (119 atoms): 75 s on one H200.", "ωB97M-V single points on 4 structures in the DFT code, with a search for lower electronic states (119 atoms): 162 s on one H200.", "r²SCAN+rVV10 force constants by finite differences in the DFT code, 6 runs (97 to 119 atoms): 639 to 1,936 s each on 16 vCPUs (AMD EPYC, AMD EPYC 9755, Intel Xeon).", "r²SCAN+rVV10 force constants by finite differences in the DFT code, 2 runs (14 to 22 atoms): 132 to 302 s each on 8 vCPUs (AMD EPYC).", "search for bound states with the learned potential PET-MAD and D3(BJ), 2 runs (119 atoms): 411 to 688 s each on 16 vCPUs (AMD EPYC, AMD EPYC 9755).", "search for low forms with the learned potential PET-MAD and D3(BJ), 2 runs (92 to 105 atoms): 1,158 to 3,118 s each on 16 vCPUs (AMD EPYC, Intel Xeon).", "search for low forms with the learned potential PET-MAD and D3(BJ), 2 runs (92 to 97 atoms): 1,340 to 1,864 s each on 32 vCPUs (AMD EPYC, Intel Xeon).", "r²SCAN+rVV10 relaxation of a molecule in the DFT code, with the learned potential OrbMol-v2 choosing the steps, 2 runs (14 to 22 atoms): 19 to 61 s each on 16 vCPUs (AMD EPYC).", "a run of the DFT code that needed more memory (14 atoms): 55 s on 8 vCPUs (AMD EPYC)."]}